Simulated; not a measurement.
{"film": "amorphous Ga–Zn oxide (Ga:Zn = 1:1)", "defect": "one added H", "series": "Added H atoms in amorphous Ga–Zn oxide (Ga:Zn = 1:1), from site to site", "method": "Plane-wave PAW DFT in our DFT code, at the one k-point (¼, ¼, ¼) and at the film's own fixed lattice. r²SCAN found the structures, with the middle of a smooth cutoff at 330 eV in the searches and then at 540 eV. HSE06, DD-PBE0 and HISS are single points at those structures, at 510 eV. DD-PBE0 has 1/ε∞ = 0.306 of exact exchange, by the film's calculated ε∞, and HISS is a double range-separated hybrid. An even number of electrons was relaxed without spin, and then tested for a lower magnetic state in r²SCAN, but in the hybrids only at saddles with a narrow gap. \"HSE06, relaxed\" is no single point, but has each structure converged again in HSE06. At each charge DFT relaxed starting structures about the site, and for a full shell that stayed there a learned potential proposed more. The lowest form at the site was taken, which needn't be the lowest in the cell. Where hops were searched, it then settled, step by step, into any lower minimum that it reaches with its electrons kept, either over less than 0.2 eV or, if that minimum is no hop away, by a way no higher than its lowest hop. Values are for the settled form unless they say otherwise. H was searched throughout one sphere, of radius 3.5 Å about an O, so its forms lie at different places. At +1 it's a hydroxyl. At −1 it was searched as H⁻ on metal, and separately as a hydroxyl beside two electrons that metals trap within 4.2 Å of the H, and a level takes the lower of those in each method unless it says otherwise. That second search mostly began by drawing two metals together as the O between them made way. It had no learned potential, hops or settling, so how fast its form arises is unknown, and charge 0 wasn't started from it. A hop moves an O or H by over 1.5 Å to another site, or changes what an H is bonded to. It keeps any trapped electrons at every minimum and saddle on its way, and in r²SCAN has a barrier back of at least 0.15 eV. Its barrier is r²SCAN's highest saddle over the start, with no zero-point energy or correction for images. Where it has several, those within 0.1 eV of that one were tested too, and some lower ones, as where its prefactor is large. Its rate adds the waiting time over any of them that lengthens the wait by a quarter or more in some method. An untested one may still be the slowest. A rate is along that one way, and counts no time in any minimum but the start. A hop's end may fall further. A single hop may be undone, so these aren't the activation energies of diffusion. Climbing-image nudged elastic bands (NEBs) ran towards the likeliest neighbouring minima. A saddle was sought at each hump, and any that converged was relaxed down both sides, until saddles, or NEBs with no hump, joined the two ends, or a few rounds had run. The lowest hops found are given, with each sort of end in turn. Rates are from harmonic transition-state theory with quantum modes and no thermal expansion, times Skodje and Truhlar's tunnelling factor for a parabolic barrier. A prefactor is one saddle's rate divided by exp(−barrier/kT), so it includes the zero-point energy, which the barrier leaves out. Every method's rate has r²SCAN's prefactor, in which any other mode within 15 cm⁻¹ of zero counts as 15. The modes are the whole cell's, at the lower cutoff. Structures and charges are r²SCAN's. In, Ga and Zn count as bonded to O within 2.65, 2.35 and 2.5 Å, and to H within 2.45, 2.2 and 2.25. A bond to O is broken or made if it passes that by 0.15 Å on both sides. Coordinates are in Å from the O, the vacant site, the H or the middle of two H.", "film's_making": "The film is modelled by 8 cubic, periodic and stoichiometric cells of 162 atoms, with no surface and no hydrogen of their own. A learned potential cooled each from a melt, at 10 K/ps from 1,900 to 700 K, at no pressure. r²SCAN relaxed the cells to zero pressure, though a cube keeps a shear stress of about 1 GPa, and aged them: it put a vacancy (neutral, and +2) or a proton at each O, or a hydride beside each metal atom, relaxed, undid that and relaxed again, and kept any form that was over 0.04 eV lower with no O–O or metal–metal bond. A wider search can still find lower ones. A sputtered or ALD film isn't made so, and its structure may differ.", "known_errors": "At 34 sites r²SCAN's search was repeated with twice the effort and another seed. Of their 50 lowest barriers, 37 stayed within 0.05 eV. The rest moved by a median of 24%, and three several-fold, mostly as the defect began in another form. At the full cutoff and with opposite finite differences, 12 hops' r²SCAN prefactors moved by 0.08 of a decade (root mean square; 20%), but the harmonic approximation itself wasn't tested. Converged again in cells eight times as large, in r²SCAN at the lower cutoff, 61 barriers moved by 0.10 eV (root mean square; 12% of their mean), and most where the defect rearranges the film widely. Nine more had saddles whose filled level lay over r²SCAN's conduction edge or within 0.3 eV of it, and at least four of those ionised. Even with their electrons kept at the defect, the nine fell by 25% on average (17% in HSE06 at those structures), and two by over 75%. At the same structures, 31 r²SCAN barriers differed in VASP by 0.05 eV (root mean square; 6%). Against the RPA at the same structures, 36 barriers of defects with H were on average 12% lower in r²SCAN, and 7 to 8% in HSE06 and DD-PBE0, while HISS's scattered by 12%. For 24 of bare vacancies, the root mean square difference was 5% in HSE06 and DD-PBE0, 10% in r²SCAN and 14% in HISS. ", "lab_check": "We found no measurement of single hops in a film, or of H⁻'s, so only H⁺'s long-range diffusion was tested. For H⁺ in crystalline In₂O₃, HSE06's diffusivity at 450 °C was 6 times the measured one, within our bar of 30 times, but its activation energy was 44% (0.21 eV) too high, which misses our bar of 25%. In amorphous InGaZnO₄, HSE06's diffusivity (a geometric mean of eight cells) was off from four measured ones by a factor of 12 (from the logarithms' root mean square), within the bar of 30, being about 12 times too low at 100 °C and 19 times too high at 400. Its activation energy was 54% (0.44 eV) over the slope through those four, which misses the bar of 25%, and the other methods' were 46 to 68% over. The search was widened after the first comparison, in which HSE06 had a factor of 14 and 61%. The four are from one study, by way of a later paper's figure, of films rich in H whose ratio we took to be 1:1:1, and don't lie on one line: deuterium's slope up to 200 °C is 0.89 eV, and H's from 300 °C is 1.29. In crystalline ZnO, where we set no bar as measured slopes disagree, HSE06's diffusivity at 300 °C was about 85 times two measured ones, which traps may lower. Models of films' anneals and transistors' drift that were built on like calculations have missed their tests against measurements.", "cell": {"atoms": "Ga36 Zn36 O90", "side_Å": 12.69, "film's_density_g/cm³": 5.17}, "site": "cell 7, site 116, an O that was chosen at random, apart from its cell's others", "charges": [{"charge": "+1", "start": {"hydrogen_is": "a hydroxyl", "hydrogen": [{"nearest_O_Å": 0.986, "next_O_Å": 1.77, "between_those_O_Å": 2.74, "nearest_O's_metals": "Ga at 1.86 Å (4 O), Zn at 2.02 Å (4 O)", "Bader_charge_e": 0.6}]}, "search": "19 relaxations at neighbouring places, 41 NEBs and 51 saddles", "hops": [{"hop": "the proton moves to another O", "saddles_on_the_way": 4, "H_moves_Å": [1.78], "film's_change": {"furthest_move": "Zn by 1.37 Å", "move_over_0.5_Å": "3 Zn, 1 Ga and 1 O", "bonds_broken": "1 Ga–O and 2 Zn–O", "bonds_made": "1 Ga–O and 3 Zn–O"}, "saddle": {"its_unstable_mode_moves_most": "H", "hydrogen": [{"nearest_O_Å": 1.24, "next_O_Å": 1.26, "between_those_O_Å": 2.49, "nearest_O's_metals": "Ga at 1.88 Å (4 O), Zn at 2.03 Å (4 O), Ga at 2.25 Å (6 O)", "Bader_charge_e": 0.6}], "atoms_within_3.5_Å_of_the_moving_H_xyz": "H 0.00 0.00 0.00; O -1.07 -0.42 -0.47; O 1.07 0.28 0.61; Zn 1.60 -1.69 0.37; O -1.49 0.69 1.74; Ga -0.52 -1.38 -1.99; Zn -2.16 1.24 -0.03; Ga -1.58 -1.27 1.55; Ga 0.17 1.41 2.17; O 0.10 -2.20 1.48; Ga 2.02 1.76 -0.10; O 1.19 -1.99 -1.57; O 1.26 1.96 -1.76; O 0.79 2.78 1.12; O -1.81 2.53 -1.50; O -0.28 -0.23 -3.46", "imaginary_wavenumber_cm⁻¹": 1043}, "end": {"hydrogen_is": "a hydroxyl", "hydrogen": [{"nearest_O_Å": 0.972, "next_O_Å": 1.95, "between_those_O_Å": 2.53, "nearest_O's_metals": "Ga at 1.88 Å (4 O), Zn at 2.09 Å (4 O)", "Bader_charge_e": 0.57}]}, "end_over_the_start_eV": {"r²SCAN": 0.29, "HSE06": 0.24, "DD-PBE0": 0.21, "HISS": 0.14, "HSE06, relaxed": 0.24}, "barrier_eV": {"r²SCAN": 0.72, "HSE06": 0.75, "DD-PBE0": 0.79, "HISS": 0.86, "HSE06, relaxed": 0.75}, "barrier's_range_across_methods": {"eV": 0.14, "percent_of_their_mean": 18}, "repeats": [{"method": "Exact exchange with RPA correlation in our DFT code, on r²SCAN's orbitals, with a screening cutoff of 200 eV and at the same k-point and structures. The program warns of so coarse a mesh, but in one InGaZnO₄ cell a 2×2×2 one moved a level and two barriers by under 0.01 eV (about 1% of a barrier).", "barrier_eV": 0.83}], "zero-point_change_eV": -0.13, "other_saddles_that_slow_it": [{"over_r²SCAN's_highest_eV": {"r²SCAN": -0.03, "HSE06": -0.06, "DD-PBE0": -0.1, "HISS": -0.18}, "imaginary_wavenumber_cm⁻¹": 179, "zero-point_change_eV": -0.03, "prefactor_THz": {"100 °C": 43.0, "250 °C": 44.0, "400 °C": 46.0}}], "rates": {"100 °C": {"prefactor_THz": 440.0, "log10_of_the_rate_per_second": {"r²SCAN": 4.2, "HSE06": 4.1, "DD-PBE0": 3.8, "HISS": 3.1, "HSE06, relaxed": 4.1}, "range_in_decades": 1.2, "H's_rate_over_D's": 2.0}, "250 °C": {"prefactor_THz": 110.0, "log10_of_the_rate_per_second": {"r²SCAN": 6.7, "HSE06": 6.6, "DD-PBE0": 6.3, "HISS": 5.8, "HSE06, relaxed": 6.6}, "range_in_decades": 1.0, "H's_rate_over_D's": 2.0}, "400 °C": {"prefactor_THz": 56.0, "log10_of_the_rate_per_second": {"r²SCAN": 8.1, "HSE06": 8.0, "DD-PBE0": 7.7, "HISS": 7.3, "HSE06, relaxed": 8.0}, "range_in_decades": 0.8, "H's_rate_over_D's": 1.9}}, "notes": ["Its rates, and H's over D's (in r²SCAN), count the other saddle given too, while the barrier and the prefactor beside them are those of r²SCAN's highest alone. A height over it is from single points at both saddles, as the search left them, with spin tested only at a narrow gap. Relaxed HSE06 takes HSE06's."]}, {"hop": "the proton moves to another O", "saddles_on_the_way": 3, "H_moves_Å": [2.79], "film's_change": {"furthest_move": "Zn by 1.64 Å", "move_over_0.5_Å": "2 Zn and 1 Ga", "bonds_broken": "2 Zn–O", "bonds_made": "1 Ga–O and 4 Zn–O"}, "saddle": {"its_unstable_mode_moves_most": "H", "hydrogen": [{"nearest_O_Å": 1.208, "next_O_Å": 1.27, "between_those_O_Å": 2.47, "nearest_O's_metals": "Ga at 1.98 Å (4 O), Ga at 2.02 Å (6 O), Zn at 2.12 Å (4 O)", "Bader_charge_e": 0.63}], "atoms_within_3.5_Å_of_the_moving_H_xyz": "H 0.00 0.00 0.00; O -0.65 -1.02 0.07; O 0.63 1.10 -0.06; Zn 0.86 -1.84 -1.18; Ga -2.54 -0.29 0.10; Ga -0.59 2.28 1.08; Zn 2.57 0.49 0.21; O 2.33 -1.44 0.09; O -2.21 1.58 0.47; O 0.31 -1.12 -2.86; Ga 1.20 2.58 -1.20; O -2.57 0.24 -1.79; Ga -1.27 -2.88 0.35; O 0.39 2.00 2.60; O -2.45 -0.25 2.42; Ga -1.45 -0.48 -3.10", "imaginary_wavenumber_cm⁻¹": 977}, "end": {"hydrogen_is": "a hydroxyl", "hydrogen": [{"nearest_O_Å": 0.97, "next_O_Å": 2.53, "between_those_O_Å": 2.94, "nearest_O's_metals": "Ga at 2.01 Å (4 O), Zn at 2.04 Å (4 O), Ga at 2.16 Å (6 O)", "Bader_charge_e": 0.58}]}, "end_over_the_start_eV": {"r²SCAN": -0.06, "HSE06": -0.04, "DD-PBE0": -0.02, "HISS": 0.01, "HSE06, relaxed": -0.04}, "barrier_eV": {"r²SCAN": 0.74, "HSE06": 0.81, "DD-PBE0": 0.88, "HISS": 1.01, "HSE06, relaxed": 0.81}, "barrier's_range_across_methods": {"eV": 0.28, "percent_of_their_mean": 33}, "zero-point_change_eV": -0.19, "rates": {"100 °C": {"prefactor_THz": 3000.0, "log10_of_the_rate_per_second": {"r²SCAN": 5.6, "HSE06": 4.6, "DD-PBE0": 3.5, "HISS": 1.8, "HSE06, relaxed": 4.5}, "range_in_decades": 3.7, "H's_rate_over_D's": 5.5}, "250 °C": {"prefactor_THz": 580.0, "log10_of_the_rate_per_second": {"r²SCAN": 7.7, "HSE06": 7.0, "DD-PBE0": 6.2, "HISS": 5.0, "HSE06, relaxed": 7.0}, "range_in_decades": 2.7, "H's_rate_over_D's": 3.2}, "400 °C": {"prefactor_THz": 260.0, "log10_of_the_rate_per_second": {"r²SCAN": 8.9, "HSE06": 8.4, "DD-PBE0": 7.8, "HISS": 6.8, "HSE06, relaxed": 8.3}, "range_in_decades": 2.1, "H's_rate_over_D's": 2.5}}}, {"hop": "the proton moves to another O", "saddles_on_the_way": 4, "H_moves_Å": [5.12], "film's_change": {"furthest_move": "Zn by 1.73 Å", "move_over_0.5_Å": "2 Zn and 3 O", "bonds_broken": "3 Zn–O", "bonds_made": "4 Zn–O"}, "saddle": {"its_unstable_mode_moves_most": "H", "hydrogen": [{"nearest_O_Å": 0.968, "next_O_Å": 2.28, "between_those_O_Å": 2.8, "nearest_O's_metals": "Ga at 1.88 Å (4 O), Zn at 2.18 Å (4 O), Zn at 2.19 Å (4 O)", "Bader_charge_e": 0.55}], "atoms_within_3.5_Å_of_the_moving_H_xyz": "H 0.00 0.00 0.00; O 0.89 -0.27 0.27; Ga 1.11 -1.52 -1.11; Ga -1.74 1.14 0.85; O -1.58 -0.52 1.56; Zn 0.25 -1.04 2.20; Zn 1.50 1.56 1.30; O -0.44 -1.39 -2.08; O -0.29 2.24 1.20; O -2.38 1.12 -0.85; Zn -2.04 -0.21 -2.32; Zn -1.97 -2.42 1.11; O 2.57 2.24 -0.10; O 1.40 -3.12 -0.26", "imaginary_wavenumber_cm⁻¹": 131}, "end": {"hydrogen_is": "a hydroxyl", "hydrogen": [{"nearest_O_Å": 0.966, "next_O_Å": 2.58, "between_those_O_Å": 2.76, "nearest_O's_metals": "Ga at 1.83 Å (4 O), Zn at 2.14 Å (4 O)", "Bader_charge_e": 0.58}]}, "end_over_the_start_eV": {"r²SCAN": 0.66, "HSE06": 0.67, "DD-PBE0": 0.68, "HISS": 0.69, "HSE06, relaxed": 0.67}, "barrier_eV": {"r²SCAN": 0.86, "HSE06": 0.87, "DD-PBE0": 0.88, "HISS": 0.88, "HSE06, relaxed": 0.87}, "barrier's_range_across_methods": {"eV": 0.02, "percent_of_their_mean": 3}, "zero-point_change_eV": -0.02, "rates": {"100 °C": {"prefactor_THz": 27.0, "log10_of_the_rate_per_second": {"r²SCAN": 1.8, "HSE06": 1.6, "DD-PBE0": 1.5, "HISS": 1.5, "HSE06, relaxed": 1.6}, "range_in_decades": 0.3, "H's_rate_over_D's": 1.1}, "250 °C": {"prefactor_THz": 29.0, "log10_of_the_rate_per_second": {"r²SCAN": 5.2, "HSE06": 5.1, "DD-PBE0": 5.0, "HISS": 5.0, "HSE06, relaxed": 5.1}, "range_in_decades": 0.2, "H's_rate_over_D's": 1.1}, "400 °C": {"prefactor_THz": 31.0, "log10_of_the_rate_per_second": {"r²SCAN": 7.1, "HSE06": 7.0, "DD-PBE0": 6.9, "HISS": 6.9, "HSE06, relaxed": 7.0}, "range_in_decades": 0.2, "H's_rate_over_D's": 1.1}}}]}, {"charge": "−1", "start": {"hydrogen_is": "H on metal", "hydrogen": [{"nearest_O_Å": 2.523, "its_metals": "Ga at 1.56 Å (3 O), Zn at 2.09 Å (4 O)", "Bader_charge_e": -0.42}]}, "search": "22 relaxations at neighbouring places, 17 NEBs and 25 saddles", "ionising": "It can give electrons to the conduction band, as it becomes a hydroxyl. In r²SCAN the lowest such way found has its top 2.12 eV over the start. That is only an upper bound, and has no rate, since the band lies well over its true edge at this k-point.", "hops": [{"hop": "H moves among the metals", "saddles_on_the_way": 2, "H_moves_Å": [2.65], "film's_change": {"furthest_move": "O by 1.33 Å", "move_over_0.5_Å": "1 O", "bonds_broken": "1 Ga–O and 1 Zn–O", "bonds_made": "1 Ga–O"}, "saddle": {"its_unstable_mode_moves_most": "H", "hydrogen": [{"nearest_O_Å": 2.293, "its_metals": "Ga at 1.63 Å (4 O)", "Bader_charge_e": -0.42}], "atoms_within_3.5_Å_of_the_moving_H_xyz": "H 0.00 0.00 0.00; Ga 1.08 -1.19 0.24; O -0.20 -1.05 2.03; O 1.87 -0.37 -1.40; Zn -0.34 0.90 2.24; Zn -1.00 2.17 -0.74; O 0.09 2.41 0.94; O -0.51 1.32 -2.45; O -2.15 -1.74 -0.63; Ga 0.74 -0.04 -2.80; O 0.51 -2.96 0.26; Zn -1.34 -2.61 0.97; O -2.84 1.55 -0.27; Zn -3.27 -0.43 0.01; O 2.87 -1.68 0.79", "imaginary_wavenumber_cm⁻¹": 70}, "end": {"hydrogen_is": "H on metal", "hydrogen": [{"nearest_O_Å": 2.334, "its_metals": "Zn at 1.73 Å (4 O), Zn at 1.81 Å (4 O)", "Bader_charge_e": -0.46}]}, "end_over_the_start_eV": {"r²SCAN": 0.42, "HSE06": 0.38, "DD-PBE0": 0.39, "HISS": 0.42, "HSE06, relaxed": 0.38}, "barrier_eV": {"r²SCAN": 0.92, "HSE06": 0.88, "DD-PBE0": 0.89, "HISS": 0.91, "HSE06, relaxed": 0.89}, "barrier's_range_across_methods": {"eV": 0.03, "percent_of_their_mean": 4}, "repeats": [{"method": "Exact exchange with RPA correlation in our DFT code, on r²SCAN's orbitals, with a screening cutoff of 200 eV and at the same k-point and structures. The program warns of so coarse a mesh, but in one InGaZnO₄ cell a 2×2×2 one moved a level and two barriers by under 0.01 eV (about 1% of a barrier).", "barrier_eV": 0.93}], "zero-point_change_eV": -0.03, "other_saddles_that_slow_it": [{"over_r²SCAN's_highest_eV": {"r²SCAN": -0.03, "HSE06": -0.03, "DD-PBE0": -0.02, "HISS": -0.02}, "imaginary_wavenumber_cm⁻¹": 112, "zero-point_change_eV": -0.05, "prefactor_THz": {"100 °C": 76.0, "250 °C": 57.0, "400 °C": 49.0}}], "rates": {"100 °C": {"prefactor_THz": 29.0, "log10_of_the_rate_per_second": {"r²SCAN": 1.0, "HSE06": 1.5, "DD-PBE0": 1.4, "HISS": 1.1, "HSE06, relaxed": 1.4}, "range_in_decades": 0.4, "H's_rate_over_D's": 1.2}, "250 °C": {"prefactor_THz": 27.0, "log10_of_the_rate_per_second": {"r²SCAN": 4.5, "HSE06": 4.8, "DD-PBE0": 4.8, "HISS": 4.6, "HSE06, relaxed": 4.8}, "range_in_decades": 0.3, "H's_rate_over_D's": 1.2}, "400 °C": {"prefactor_THz": 25.0, "log10_of_the_rate_per_second": {"r²SCAN": 6.4, "HSE06": 6.7, "DD-PBE0": 6.6, "HISS": 6.5, "HSE06, relaxed": 6.6}, "range_in_decades": 0.2, "H's_rate_over_D's": 1.1}}, "notes": ["Its rates, and H's over D's (in r²SCAN), count the other saddle given too, while the barrier and the prefactor beside them are those of r²SCAN's highest alone. A height over it is from single points at both saddles, as the search left them, with spin tested only at a narrow gap. Relaxed HSE06 takes HSE06's."]}, {"hop": "from H on metal to a hydroxyl", "saddles_on_the_way": 1, "H_moves_Å": [1.36], "film's_change": {"furthest_move": "Zn by 0.35 Å", "bonds_broken": "1 Ga–O"}, "saddle": {"its_unstable_mode_moves_most": "H", "hydrogen": [{"nearest_O_Å": 1.28, "next_O_Å": 2.5, "between_those_O_Å": 3.06, "nearest_O's_metals": "Ga at 1.98 Å (6 O), Zn at 1.98 Å (4 O), Zn at 2.20 Å (5 O)", "Bader_charge_e": 0.09}], "atoms_within_3.5_Å_of_the_moving_H_xyz": "H 0.00 0.00 0.00; O -1.06 -0.12 0.71; Ga 1.18 -0.60 -1.08; Zn -0.70 1.82 0.95; O 0.28 -2.28 -1.00; Ga -0.23 -0.64 2.43; Zn -1.64 -1.87 -0.49; O 0.30 1.24 2.54; O 1.52 -1.49 2.25; O -2.20 -0.78 -2.06; O 1.49 0.39 -2.72; O -0.21 3.11 -0.52; O 2.90 -1.30 -0.68; Zn 3.08 -1.00 1.24", "imaginary_wavenumber_cm⁻¹": 1119}, "end": {"hydrogen_is": "a hydroxyl", "hydrogen": [{"nearest_O_Å": 1.014, "next_O_Å": 2.48, "between_those_O_Å": 3.05, "nearest_O's_metals": "Zn at 2.02 Å (4 O), Ga at 2.02 Å (6 O), Zn at 2.41 Å (5 O)", "Bader_charge_e": 0.43}], "trapped_electrons": {"of_the_highest_filled_level": "Ga with 3 O has 22% (and gains 0.78 e)"}}, "end_over_the_start_eV": {"r²SCAN": 0.99, "HSE06": 1.09, "DD-PBE0": 1.2, "HISS": 1.34, "HSE06, relaxed": 1.06}, "barrier_eV": {"r²SCAN": 1.16, "HSE06": 1.24, "DD-PBE0": 1.31, "HISS": 1.41, "HSE06, relaxed": 1.24}, "barrier's_range_across_methods": {"eV": 0.25, "percent_of_their_mean": 20}, "zero-point_change_eV": -0.08, "rates": {"100 °C": {"prefactor_THz": 420.0, "log10_of_the_rate_per_second": {"HSE06": -2.1, "DD-PBE0": -3.0, "HISS": -4.4, "HSE06, relaxed": -2.1}, "range_in_decades": 2.4, "H's_rate_over_D's": 2.6}, "250 °C": {"prefactor_THz": 200.0, "log10_of_the_rate_per_second": {"HSE06": 2.4, "DD-PBE0": 1.7, "HISS": 0.7, "HSE06, relaxed": 2.4}, "range_in_decades": 1.7, "H's_rate_over_D's": 2.0}, "400 °C": {"prefactor_THz": 140.0, "log10_of_the_rate_per_second": {"HSE06": 4.9, "DD-PBE0": 4.4, "HISS": 3.6, "HSE06, relaxed": 4.9}, "range_in_decades": 1.3, "H's_rate_over_D's": 1.7}}, "notes": ["At the saddle, in r²SCAN, the highest filled level lies over the conduction edge or within 0.3 eV of it, so in a larger cell the band may take its electrons.", "At the end, in r²SCAN, HSE06, HISS and relaxed HSE06, the highest filled level lies over the conduction edge or within 0.3 eV of it, so in a larger cell the band may take its electrons."]}]}], "note_on_the_runs": "A run of rough relaxations has up to four, with the time of all and the steps of the longest.", "run_times": ["rough r²SCAN relaxations of a search, in our DFT code, 11 runs (163 atoms): 166 to 1,753 s each on 4 vCPUs (AMD EPYC, Intel Xeon).", "rough r²SCAN bands, with their saddles and descents, in our DFT code, 58 runs (163 atoms): 293 to 12,412 s each on 4 vCPUs (AMD EPYC, Intel Xeon).", "r²SCAN saddle search and single point, in our DFT code, 6 runs (163 atoms): 379 to 1,129 s each on 8 vCPUs (Intel Xeon).", "single points in HSE06, DD-PBE0, HISS, with the search for lower states, in our DFT code, 10 runs (163 atoms): 36 to 100 s each on one H100.", "HSE06 saddle search and single point, in our DFT code, 5 runs (163 atoms): 23 to 28 s each on one H100.", "r²SCAN relaxation and single point, in our DFT code, 5 runs (163 atoms): 266 to 893 s each on 8 vCPUs (Intel Xeon).", "HSE06 relaxation and single point, in our DFT code, 5 runs (163 atoms): 24 to 35 s each on one H100.", "the whole cell's rough r²SCAN force constants, by finite differences, in our DFT code, 12 runs (163 atoms): 169 to 259 s each on one H100.", "single point with r²SCAN, then the RPA, in our DFT code, 4 runs (163 atoms): 80 to 88 s each on one H100.", "single points in r²SCAN, HSE06, DD-PBE0, HISS, with the search for lower states, in our DFT code, 9 runs (163 atoms): 39 to 58 s each on one H100."]}